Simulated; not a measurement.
{"formula": "LiAgPd2F8", "space_group": "Cmmm", "property": "refractive index and optical absorption", "method": {"name": "r²SCAN by independent particles, moved to HSE06's gap, without excitons, local fields, phonons or spin–orbit coupling", "program": "dft", "known_error": "We have no test on magnets, and in our tests on 54 other crystals with direct gaps over 1.2 eV, it missed the refractive index measured below the gap by 3% on average."}, "notes": ["The onsets share the error of HSE06's gap. In our one test on a magnet of a 4d or 5d metal HSE06's gap was about 2 eV wider than the measured one, and in 44 magnetic insulators of 3d metals it missed by 0.7 eV on average.", "Coordinates of k are in the reciprocal axes of the conventional cell.", "The remaining notes are on the crystal's structure and ground state.", "r²SCAN can choose the wrong magnetic order, or give one to a crystal that really has none."], "caution": "Some of these results are doubtful; see the notes after them.", "structure": {"cell": {"a": 6.685, "b": 7.022, "c": 6.72}, "sites": [["Li", "2a", 0, 0, 0], ["Ag", "2d", 0, 0, 0.5], ["Pd", "4l", 0, 0.5, 0.241], ["F", "4i", 0, 0.3114, 0], ["F", "4j", 0, 0.3264, 0.5], ["F", "8o", 0.2094, 0, 0.2306]], "relaxed_in": "r²SCAN", "starting_structure": "a calculated one from the Alexandria database"}, "values": {"refractive_index_at_long_wavelengths": 2.39, "electronic_permittivity": 5.71, "refractive_index_at_589_nm": 2.41, "refractive_index_at_589_nm_by_polarisation": {"along a": 2.37, "along b": 2.04, "along c": 2.81}, "birefringence_at_long_wavelengths": 0.51, "birefringence_at_589_nm": 0.769, "abbe_number": null, "onset_of_direct_absorption_at_1_per_μm_eV": 1.27, "onset_above_band_gap_eV": 0.09, "onset_of_direct_absorption_at_10_per_μm_eV": 1.5, "direct_absorption_at_589_nm_per_μm": 19, "efficiency_of_an_ideal_solar_cell_0.5_μm_thick_by_direct_absorption_percent": 29.7}, "ground_state": {"method": "r²SCAN", "program": "dft", "energy_above_hull_meV_per_atom": 46, "magnetic_order": "antiferromagnetic"}, "notes_on_the_results": {"notes": ["Every transition is moved up by 0.97 eV, which makes the least direct gap 1.27 eV, as in HSE06. The band gap in HSE06 is 1.18 eV, and without phonons nothing is absorbed between the two.", "The transition across r²SCAN's least direct gap, at the zone-boundary point k = (0, 1, 0), is weak: its Kane energy 2|p|²/m is 0.03 eV, as a mean over polarisations (0.10 along a, 0.00 along b and 0.00 along c). No transition at that point up to 3.0 eV higher has a mean Kane energy of 1 eV.", "Some polarisation reaches 1 per μm at 1.27 eV, and at 1.51 eV all of them do, a spread of 0.24 eV. By axis, it is first reached at 1.27 eV along a, 1.48 eV along b and 1.51 eV along c.", "Up to 8 eV, the mean ε₂, smoothed by 0.1 eV, has 5 peaks, of which the lowest in energy and the most prominent are 9.5 at 1.7 eV, 4.4 at 2.2 eV, 4.4 at 3.0 eV and 3.8 at 6.1 eV.", "Light of 589 nm lies above the direct gap, so the index there is the real part of a complex one, which we haven't tested and which can change fast with the wavelength. The mean index rises by 0.3363 from 656 to 486 nm, for an Abbe number of 4.2, which doesn't count, since the crystal absorbs at or near those wavelengths.", "Sunlight (AM1.5G) offers 40.7 mA/cm² above the band gap of 1.18 eV, of which a film 500 nm thick on a mirror, with no reflection at its front, absorbs 36.3 by direct transitions. With only the radiative loss of a perfect absorber with that gap, a film's efficiency would be 29.7%. That is as uncertain as the absorption near the edge.", "The shift exceeds the gap that it corrects, so the strength of the absorption near the edge is uncertain. Where that absorption is strong, the index is uncertain too, even at long wavelengths. In a magnet one shift for all transitions is crude, and those within an ion's own shell, which colour many such crystals, are missing.", "The remaining notes are on the crystal's structure and ground state.", "Without a U, the gap in r²SCAN of a compound with moments on an open d shell can be several times too narrow."]}, "run_times": {"this_property": ["HSE06 single point with band energies (12 atoms, 45 k-points, bands at 5 k-points, spin-polarised): 34 s on 16 vCPUs (Intel Xeon).", "r²SCAN single point with independent-particle optics (12 atoms, 256 k-points, 103 bands, k·p interpolation between the k-points, spin-polarised): 5.0 min on 4 vCPUs (Intel Xeon).", "r²SCAN single point with independent-particle optics (12 atoms, 256 k-points, 1 k-point for the optics, 25 empty bands, spin-polarised): 3.5 min on 4 vCPUs (Intel Xeon).", "Together these used 43 vCPU-minutes."]}}